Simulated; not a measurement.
{"property": "core-level binding energies and their shifts (XPS)", "surface": "amorphous SiO₂ with 4.1 OH per nm²", "species": "F (fluorine atom), adsorbed whole. It is bonded to 1 Si of the surface. Within the slab 1 Si–O bond opened.", "structure_from": "r²SCAN+rVV10 in our DFT code relaxed it, after a search with a learned potential. It's the lowest structure found in which the adsorbate stays whole, and its reactions, which may lead lower, weren't searched for. In that functional it lies at -2.01 eV from the clean slab and the free adsorbate.", "series": ["Core levels after adsorption of single atoms on amorphous SiO₂ with 4.1 OH per nm², changing the element", "Core levels after adsorption of the radicals CH3, NH2, OH and F on amorphous SiO₂ with 4.1 OH per nm², changing the element", "Core levels after adsorption of F on hydroxylated amorphous oxides, changing the oxide", "Core levels after adsorption of F on hydroxylated SiO₂, changing its form and face", "Core levels after adsorption of F on the metals, nitrides and oxides that meet in selective deposition, changing the surface", "Core levels after adsorption of F on amorphous SiO₂, changing how the surface is ended"], "slab": "The slab was cut from a glass that the learned potential PET-MAD-S 1.6 quenched from the melt, and that r²SCAN+rVV10 relaxed to zero stress. Its lower part is held, and the cut bonds there are capped with H or OH. That potential chose which silanols to condense, and annealed the top, and r²SCAN+rVV10 then chose among several forms. Here its cell has 60 O, 29 Si, 12 H and F in all, on 1.45 nm², which makes 0.69 of the added species per nm². This is one patch of 1.5 nm² of one glass, whose sites differ from each other and from other patches'. It has strained small rings, and hollows about 5 Å deep. The clean face is metastable, as a rearranged form of a slab of 101 atoms lies about 1.6 eV lower in r²SCAN+rVV10.", "definition": "A binding energy is the energy that takes one electron out of that atom's core shell, with the other electrons relaxed and the nuclei held, as in the main line of an X-ray photoelectron spectrum (XPS). It counts from the clean face's vacuum level, with the substrate's own lines held where they are on the clean face, as spectra are aligned in practice. A measured spectrum counts from the sample's Fermi level, and so lies several eV lower, so it's the distances between the lines here, the substrate's included, that compare with one. A shift is this line less the other, so that a positive one is a higher binding energy. Its initial-state part is the change in the depth of the shell's Kohn–Sham level without a hole, and its final-state part is the rest, which is negative where the hole is better screened. Satellites, multiplets and vibrations are left out.", "method": "Plane-wave PAW DFT in VASP 6.6.1, in r²SCAN, HSE06 and PBEsol, all on that one structure, with a cutoff of 450 eV, real-space projectors, Gaussian smearing of 0.05 eV, the Γ point, and the Coulomb kernel cut off across the vacuum. The PAW files are O, Si_GW, H and F. Each energy is the difference of two self-consistent total energies, with and without the hole (ΔSCF). The hole is spherical and has no spin, and the rest of the core is frozen. The runs are spin-polarised, with the total moment held at 1 μB. The electron leaves the slab. Our own classical correction turns the thin slab, with a hole in every cell, into a thick solid with one hole. It treats the hole as a charge in a layered dielectric (after Komsa and Pasquarello, Phys. Rev. Lett. 110, 095505, 2013), whose permittivity is the slab's own answer to a field in r²SCAN. With a hole the bands' fillings are held, with few or no empty bands, so VASP's warnings of too few bands and of their order are expected. The energy is minimised until a step gains under 3 meV, or for at most 21 steps (twice, if those still gain over 30), in PBEsol from the ground state's orbitals, and then in each other functional from the last one's. That aims at the state which grows out of the ground state, though where the hole pulls an empty level down, electrons can drift into it. Charges are Bader's, from critic2, and count the hole's own. They're only a rough guide to a shift, since a hole makes its atom's basin swell, and the border between two atoms of one element moves easily. So a species' gain of Bader electrons overstates what the hole draws from the slab, most of all where its atom is bonded to the surface. A bond here is a distance within about 0.4 Å of the sum of two covalent radii.", "scale": "The calculation gives only differences, so each functional is made to match one measured line of each element, which no shift depends on: F 1s at 694.31 eV in HF gas (as given by Beach, 1985); Si 2p3/2 at 107.1 eV in SiH4 gas (our estimate from the 107.3 eV that Ozaki et al., 2016 give for Si 2p, which we take for the doublet's centre); O 1s at 539.9 eV in H2O gas (as given by Ozaki et al., 2016).", "known_errors": "Our lab check was on OH, water and small molecules on oxides, half of them on TiO₂. r²SCAN missed 14 measured shifts between two lines of one element in one sample by 0.30 eV on average, or 11% of their mean size (HSE06 by 0.31 eV and PBEsol by 0.29 eV), and by 1.1 at most, and had the right sign in 14 of the 14 of 0.2 eV or more. It missed 4 distances between lines of unlike elements by 0.34 eV on average, or 0.16% (HSE06 by 0.26 eV and PBEsol by 0.53 eV), and by 0.5 at most. That met our own marks. It had no case like this one, with such a species on this sort of substrate, so these values' errors may be larger. On the molecules by which we chose the PAW files, r²SCAN's shifts differed on average from those of all-electron PySCF, whose whole core relaxes, by 0.03 eV for F (3%; 8 molecules; 0.01 eV in the final-state part alone), 0.18 eV for Si (7%; 6 molecules; 0.11 eV in the final-state part alone) and 0.03 eV for O (2%; 8 molecules; 0.05 eV in the final-state part alone). In tests on a few insulators and semiconductors, a line moved by 0.03 eV on average and 0.16 at most with the holes twice as far apart, at the same coverage (21 holes, in PBEsol); by 0.03 eV on average and 0.10 at most with a thicker slab (9 holes, in PBEsol); by 0.01 eV on average and 0.08 at most with a finer k-mesh (15 holes, in PBEsol); by 0.03 eV on average and 0.13 at most with a cutoff of 600 eV and exact projectors (9 holes, in r²SCAN). Between our thin slabs of one compound, the distance of the substrate's own lines from each other varies by up to about 0.4 eV (0.7 in SrTiO₃). No shift of a surface species from a free molecule was checked against measurements, and such a one also has the error of the face's vacuum level. The lines are for this coverage, and include the field of the species in the other cells. In three PBEsol tests outside metals, a quarter of the coverage moved a line by 0.14 to 0.37 eV, or 14 to 27% of the species' change to the vacuum level. A line also depends on its structure: bonds 0.02 Å shorter moved one molecule's Hf 4f by 0.22 eV.", "substrate": {"about": "Its own lines are of a hole on one atom near the clean slab's middle, which is only 5 Å under its outermost atoms, moved by their initial-state shifts to the mean of that element's atoms there.", "binding_energy_eV": {"Si 2p3/2": {"r²SCAN": 108.86, "HSE06": 108.91, "PBEsol": 108.59}, "O 1s": {"r²SCAN": 538.2, "HSE06": 538.17, "PBEsol": 538.16}}, "standard_deviation_of_those_atoms'_levels_in_r²SCAN_eV": {"Si": 0.18, "O": 0.16}, "electronic_permittivity_in_the_slab's_middle_in_r²SCAN": 2.3, "change_of_the_vacuum_level_from_the_clean_face's_in_r²SCAN_eV": -0.44}, "lines": [{"line": "F 1s", "atom": "F1", "which_is": "F, bonded to Si of the surface", "atoms_like_it_with_itself": 1, "bond_lengths_ang": {"surface Si": [1.59]}, "height_over_the_clean_face's_outermost_heavy_atom_ang": 0.4, "binding_energy_eV": {"r²SCAN": 693.0, "HSE06": 692.97, "PBEsol": 692.91}, "shifts": [{"from": "free HF's F bonded to H", "eV": {"r²SCAN": -1.31, "HSE06": -1.34, "PBEsol": -1.4}, "initial-state_part_in_r²SCAN_eV": 0.82, "final-state_part_in_r²SCAN_eV": -2.13}], "in_r²SCAN": {"bader_charge_without_and_with_the_hole_e": [-0.85, -0.01], "species'_gain_of_bader_electrons_with_the_hole": 0.16, "correction_for_the_hole's_images_already_included_eV": 2.38}}, {"line": "Si 2p3/2", "atom": "Si2", "which_is": "surface Si bonded to 3 O, and to F of the species", "atoms_like_it_with_itself": 1, "bond_lengths_ang": {"O": [1.61, 1.61, 1.62], "species F": [1.59]}, "height_over_the_clean_face's_outermost_heavy_atom_ang": 0.0, "binding_energy_eV": {"r²SCAN": 109.56, "HSE06": 109.62, "PBEsol": 109.29}, "shifts": [{"from": "the substrate's own line", "eV": {"r²SCAN": 0.7, "HSE06": 0.71, "PBEsol": 0.71}, "initial-state_part_in_r²SCAN_eV": 0.18, "final-state_part_in_r²SCAN_eV": 0.52}], "in_r²SCAN": {"bader_charge_without_and_with_the_hole_e": [3.23, 3.51], "correction_for_the_hole's_images_already_included_eV": 2.34}}, {"line": "O 1s", "atom": "O3", "which_is": "surface O bonded to Si", "atoms_like_it_with_itself": 1, "bond_lengths_ang": {"Si": [1.65]}, "height_over_the_clean_face's_outermost_heavy_atom_ang": -3.6, "doubt": "Its energy was slow to settle, probably as electrons drifted into a level that the hole pulls down. So every functional's value may include some or all of that transfer, and a measured line may be split, or lie higher. The atom has a moment, so its measured line is split by the hole's spin, and this is only about the mean of those parts.", "binding_energy_eV": {"r²SCAN": null, "HSE06": null, "PBEsol": null}, "why_null": {"r²SCAN": "Its electrons didn't reach self-consistency.", "HSE06": "Its electrons didn't reach self-consistency.", "PBEsol": "Its electrons didn't reach self-consistency."}}], "agreement_of_the_functionals": {"shifts_whose_sign_they_agree_on": 2, "shifts_whose_sign_they_disagree_on": 0, "their_mean_span": "0.05 eV, or 5% of the shifts' mean size"}, "clean_face's_top_atoms'_binding_energies_in_r²SCAN_eV": ["O bonded to H and Si, 0.0 Å deep: 537.80", "O bonded to H and Si, 0.4 Å deep: 538.92", "Si bonded to 4 O, 1.7 Å deep: 108.88", "O bonded to 2 Si, 2.8 Å deep: 538.15"], "structure": {"about": "In Å, with z along the outward normal. The atoms with lines are numbered, and the rest of the species and the slab's nearest atoms follow.", "cell_ang": [[12.048, 0.0, 0.0], [-0.184, 12.041, 0.0], [0.0, 0.0, 23.0]], "atoms": ["F1 0.00 0.00 0.00", "Si2 0.65 -1.40 -0.38", "O3 1.49 -3.63 -3.96", "O -0.10 -2.01 -1.67", "O 2.21 -1.11 -0.65", "O 0.42 -2.47 0.82", "Si 3.11 -3.39 -3.87", "H 0.84 -2.33 1.67", "O 3.35 -2.48 -2.54", "O 3.79 -4.88 -3.95", "O 3.71 -2.49 -5.07", "O 1.83 -6.20 -5.03", "H -1.90 1.09 -1.86", "Si 3.05 -0.97 -2.03", "Si -1.48 -2.90 -1.78", "H -0.76 -4.14 -0.12", "H 1.01 2.94 -0.03", "O -0.80 -1.47 -4.85", "O 0.37 1.85 -2.68", "O -1.76 -3.34 -3.33", "O 2.15 -0.12 -3.06", "H -2.82 -1.12 -1.35", "Si 3.45 -6.19 -4.89", "O -2.80 0.85 -1.63", "O -2.69 -2.06 -1.13", "O -1.28 -4.28 -0.93"]}, "run_times": ["the ground state of a slab in VASP, in PBEsol and then r²SCAN and then HSE06, with its answer to a field (102 atoms): 1,349 s on 16 vCPUs (AMD EPYC).", "a core hole of a slab in VASP, in PBEsol and then r²SCAN and then HSE06, 3 runs (102 atoms): 698 to 3,295 s each on 16 vCPUs (AMD EPYC, Intel Xeon).", "a core hole of a slab in VASP, in r²SCAN and then HSE06 (102 atoms): 2,340 s on 16 vCPUs (Intel Xeon)."]}